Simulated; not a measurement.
{"formula": "Pb4Te3I2", "space_group": "C2/m", "property": "band gap", "method": {"name": "HSE06, without phonons or spin–orbit coupling, but for the values that name the coupling", "program": "dft", "known_error": "In our tests on ten halides of Tl or Pb, HSE06 without spin–orbit coupling missed the measured gap by 0.3 eV on average, either way."}, "notes": ["HSE06's band edges were sought on its k-mesh, at points where the ground state's bands lie at or near their edges, and where its own levels pointed to a narrower gap. So a place that symmetry doesn't fix is usually taken from those bands, and is only rough.", "The change that spin–orbit coupling makes to the gap is from HSE06 made self-consistent with it.", "In our tests on five halides of Tl or Pb, HSE06's gap with the coupling was 0.4 to 1.0 eV narrower than the measured one.", "Coordinates of k are in the reciprocal axes of the conventional cell."], "structure": {"cell": {"a": 15.173, "b": 4.582, "c": 11.147, "beta": 118.81}, "sites": [["Pb", "4i", 0.198, 0, 0.2928], ["Pb", "4i", 0.3879, 0, 0.0853], ["Te", "2a", 0, 0, 0], ["Te", "4i", 0.2007, 0, 0.7969], ["I", "4i", 0.4023, 0, 0.5929]], "relaxed_in": "r²SCAN+rVV10", "starting_structure": "a calculated one from the Alexandria database"}, "values": {"band_gap_eV": 1.55, "gap_type": "indirect", "valence_top_at": "near k = (0.95, 0, −0.3)", "conduction_bottom_at": "zone-boundary point k = (0, 0, 0.5)", "least_direct_gap_eV": 1.61, "least_direct_gap_at": "near k = (0.95, 0, −0.33)", "band_gap_with_spin_orbit_eV": 0.68, "least_direct_gap_with_spin_orbit_eV": 0.84}, "ground_state": {"method": "r²SCAN+rVV10", "program": "dft", "energy_above_hull_meV_per_atom": 21, "band_gap_eV": 1.37, "band_gap_with_spin_orbit_eV": 0.53, "magnetic_order": "none"}, "run_times": {"this_property": ["HSE06 single point with band energies, 2 runs (9 atoms): 9 s (16 k-points, bands at 3 k-points) and 27 s (54 k-points, bands at 8 k-points) on 16 vCPUs (AMD EPYC).", "HSE06+SOC single point with band energies (9 atoms, 16 k-points, bands at 3 k-points): 3.0 min on 32 vCPUs (Intel Xeon).", "Together these used 1.8 vCPU-hours."]}}